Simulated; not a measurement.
{"property": "binding of a point defect to a dislocation", "host": "C", "host_structure": "diamond-cubic", "dislocation": "90° Shockley partial", "burgers_vector": "1/6⟨112⟩, 1.45 Å long", "line": "⟨110⟩", "glide_plane": "{111}", "form": "glide set, with the double-period reconstruction", "defect": "interstitial Na", "series": ["Interstitials at the 90° Shockley partial (double period) in diamond, by defect", "Interstitial Na at the dislocations of diamond, by dislocation", "Interstitial Na at the 90° Shockley partial (double period) in diamond-cubic elements, by host"], "definition": "The defect's energy in the perfect crystal less that at its best place found at the core, each over the same cell without it, so that a positive value means attraction. The defect is defined by the atoms added and removed, and may take any shape. The main value has the Fermi level at the middle of each method's own gap, and on each side the charge that HSE06 makes stable there, among those found. The cores' own bands keep their filling.", "cell": "A periodic cell of 576 atoms, 10.1 Å long along the line, has two straight dislocations of opposite sign, joined by a ribbon of intrinsic stacking fault. Each lies 12 Å from the nearest other, and the cell was strained to cancel its mean stress, except along the line. One dislocation takes the defect.", "method": "Plane-wave PAW DFT in our DFT code, at 0 K, with no vibrations or spin–orbit coupling. Every run has a cutoff of 330 eV (the middle of its fade, and below the program's default for many elements) and Gaussian smearing of 0.01 eV. r²SCAN relaxed the structures, at its own lattice. The values in HSE06 and a dielectric-dependent r²SCAN hybrid (17.3% exact exchange, which is 1/ε∞ in r²SCAN) are single points on those. Each supercell's energy follows our DFT code's search for lower electronic states, magnetic ones included. The reference is a perfect supercell of 576 atoms with the same length along the line. Forces are under 0.02 eV/Å, at the k-point (¼, ¼, ¼). Charged cells have Kumagai and Oba's correction, with r²SCAN's static permittivity (a mean of 5.8), and the two cells are aligned by the potential at the atoms farthest from the cores. A charge counts only where our own test finds its carriers bound to the defect, and not spread through the cell or along a core. A carrier that only a hybrid's own relaxation would trap is missed.", "search": "At the core the learned potential PET-MAD made 96 relaxations, from unlike hollows and other places and from random leaps. At each charge of the main search another learned potential relaxed 76 starts. In 136 more in all, the interstitial had changed places with a near atom. DFT relaxed 5 structures: the lowest of those, and at other charges its own lowest. The perfect crystal was searched likewise, with 3 in DFT.", "known_errors": "This kind of calculation missed its small check against measurements. In Si, r²SCAN binds neutral O 44% and neutral B 90% more strongly than measured, and neutral Au 53% more weakly, though measurements average over sites. A weaker check of sites, mostly against images of nitride alloys, passed with 9 of 10: in eight cases in GaN, AlN and diamond (four from one experiment) r²SCAN puts the solute on the observed side of the core, as its size alone would, and in GaN it picks the dislocation that gathers more Al, but not the one that gathers more Mg. Binding energies in other hosts, and the charge levels, are unchecked. In 15 repeats, a cell with 1.8 times the atoms changed r²SCAN's binding by 0.025 eV (3%) on average, and by up to 0.08 eV (20%) for a charged dopant in GaAs. In 5, a longer line changed it by 0.016 eV (1%) on average. In 29 random cases, two searches from different seeds, one twice as wide and neither with exchanges of atoms, gave main values within 0.05 eV in 25. For a vacancy and an interstitial in SiC they differed by 0.6 and 0.7 eV (19 and 66%). In 6 cases the energy at some charge differed by over 0.1 eV, so the other charges and the levels are less sure. On 67 bindings in 14 semiconductors, r²SCAN in VASP differed by 0.024 eV (2%) on average, and at most by 0.18 eV (43%), for Cu in InP. That leaves out five in which VASP ended in another spin state, and those in which it gave no value. In 58 tests of r²SCAN, PBEsol and RPBE on small cells, these settings gave forces within 0.5% of those at 600 eV with the default cores.", "charge": {"at_the_core": 0, "in_the_perfect_crystal": 1}, "binding_energy_eV": {"r²SCAN": 7.47, "HSE06": 7.25, "dielectric-dependent r²SCAN hybrid": 7.51}, "agreement": "All find attraction. They span 0.26 eV, or 4% of their mean size.", "by_charge": {"+1": {"r²SCAN at the core": "12 C at 1.87–2.29 Å, 0.0 μB", "r²SCAN in the perfect crystal": "10 C at 1.73–1.92 Å, 0.0 μB", "binding_eV": {"r²SCAN": 7.17, "HSE06": 7.09}}, "0": {"r²SCAN at the core": "12 C at 1.88–2.26 Å, 1.0 μB", "r²SCAN in the perfect crystal": "10 C at 1.73–2.03 Å, 1.0 μB", "binding_eV": {"r²SCAN": 8.48, "HSE06": 8.46}}, "−1": {"r²SCAN at the core": "11 C at 1.93–2.31 Å, 0.0 μB", "r²SCAN in the perfect crystal": "10 C at 1.74–2.09 Å, 0.0 μB", "binding_eV": {"r²SCAN": 9.34, "HSE06": 9.1}}, "−2": {"r²SCAN at the core": "11 C at 1.93–2.30 Å, 1.0 μB", "r²SCAN in the perfect crystal": "not calculated"}}, "charge_levels": {"about": "Transitions between the charges that count, in eV above the perfect crystal's valence edge, so with no shallow, hydrogen-like ones. HSE06 has only the charges that r²SCAN makes stable in or near its gap, at the core or in the crystal. The core's are given only within the window in which the clean core stays neutral, as judged by the clean array's bands and by opening a bond to trap two carriers.", "r²SCAN": {"crystal's_gap": 4.38, "in_the_perfect_crystal": {"+1/0": 3.2, "0/−1": 3.87}, "window": [0.01, 3.88], "at_the_core": {"+1/0": 1.9, "0/−1": 3.0, "−1/−2": 3.77}, "binding_eV_with_the_Fermi_level_at_the_window's_ends": [7.17, 9.45]}, "HSE06": {"crystal's_gap": 5.29, "in_the_perfect_crystal": {"+1/0": 3.85, "0/−1": 4.44}, "window": [0.01, 4.81], "at_the_core": {"+1/0": 2.48, "0/−1": 3.79, "−1/−2": 4.33}, "binding_eV_with_the_Fermi_level_at_the_window's_ends": [7.09, 9.58]}}, "by_place": {"about": "r²SCAN's binding at each unlike place that it relaxed, with the charge +1 there and in the perfect crystal.", "columns": ["x from the core's middle (Å)", "y", "the clean site's volume (% over the crystal's)", "nearest atoms", "binding (eV)"], "rows": [[0.9, 0.5, 5.6, "12 C at 1.87–2.29 Å", 7.17], [-0.9, 0.3, 7.2, "11 C at 1.82–2.27 Å", 5.99]]}, "structures_in_r²SCAN": {"about": "Of the main states. Atoms are given in Å from the guest, with z along the line, and at the core y normal to {111}. The crystal's nearest neighbours are 1.54 Å apart. An interstitial's clean site is the six nearest atoms of the clean cell. A Löwdin charge depends on its basis, and suits only a comparison of the two places.", "clean_core": {"period_ang": 5.03, "in_5.03_ang_of_line": {"rings_of_3_4_5_or_7_atoms": {"5": 4, "7": 8}, "atoms_without_their_four_usual_neighbours": {}}, "shortest_and_longest_bonds_ang": {"C–C": [1.48, 1.71]}, "least_and_greatest_bond_angle_deg": [94, 133]}, "at_the_core": {"ang_from_the_core's_middle": 1.1, "side": "away from the extra half-plane (stretched)", "clean_site's_Voronoi_volume_percent_over_the_crystal's": 7.0, "electron's_potential_energy_at_the_clean_site_over_the_far_atoms'_eV": -0.2, "nearest_atoms": "12 C at 1.88–2.26 Å", "host_atoms_that_moved_over_0.3_bonds": 0, "Lowdin_charge_e": 0.83, "moment_added_to_the_cell_muB": 1.0, "guest's_Hirshfeld_moment_muB": 0.02, "atoms": ["Na 0.00 0.00 0.00", "C -1.41 0.77 -0.99", "C 1.76 -0.68 0.22", "C 1.63 0.97 0.25", "C -1.54 -0.74 -0.87", "C -0.43 -0.71 1.81", "C 0.92 1.49 -1.01", "C -0.79 0.87 1.65", "C -1.34 -1.35 0.75", "C 1.06 -1.32 -1.17", "C 1.09 -1.19 1.51", "C 0.73 1.45 1.55", "C -1.78 1.36 0.30", "C -0.56 -1.31 -1.87"]}, "in_the_perfect_crystal": {"nearest_atoms": "10 C at 1.73–1.92 Å", "host_atoms_that_moved_over_0.3_bonds": 0, "Lowdin_charge_e": 0.86, "moment_added_to_the_cell_muB": 0.0, "charge_correction_eV": 0.21, "atoms": ["Na 0.00 0.00 0.00", "C -0.01 -1.73 0.00", "C 1.63 0.58 0.00", "C -0.82 0.58 1.41", "C -0.82 0.58 -1.41", "C 1.56 -1.10 0.00", "C -0.79 -1.10 1.35", "C -0.79 -1.10 -1.35", "C 0.78 1.11 -1.35", "C 0.78 1.11 1.35", "C -1.57 1.11 0.00"]}}, "run_times": ["r²SCAN relaxation of the host alone in the dipole's cell, with a search for lower electronic states, in our DFT code (576 atoms): 310 s on 8 vCPUs (AMD EPYC).", "a search of a defect's sites and shapes, with the learned potential PET-MAD, 2 runs (576 atoms): 384 to 814 s each on 16 vCPUs (AMD EPYC, Intel Xeon).", "r²SCAN relaxation of the defect in the dipole's cell, with a search for lower electronic states, in our DFT code, 5 runs (577 atoms): 14 to 25 s each on one H100.", "relaxations with a learned potential, and not DFT, 18 runs (577 atoms): 7 to 34 s each on one shared H100.", "r²SCAN relaxation of the host after the guest has left, in the dipole's cell, with a search for lower electronic states, in our DFT code, 2 runs (576 atoms): 14 s each on one H100.", "HSE06 single point of the defect in the dipole's cell, with a search for lower electronic states, in our DFT code, 4 runs (577 atoms): 22 to 41 s each on one H100.", "HSE06 single point of the host alone in the dipole's cell, with a search for lower electronic states, in our DFT code (576 atoms): 22 s on one H200.", "r²SCAN relaxation of carriers that the clean core traps, in the dipole's cell, with a search for lower electronic states, in our DFT code, 2 runs (576 atoms): 314 to 429 s each on 8 vCPUs (AMD EPYC).", "dielectric-dependent r²SCAN hybrid single point of the defect in the dipole's cell, with a search for lower electronic states, in our DFT code (577 atoms): 28 s on one H100.", "dielectric-dependent r²SCAN hybrid single point of the host alone in the dipole's cell, with a search for lower electronic states, in our DFT code (576 atoms): 29 s on one H100.", "r²SCAN relaxation of the host alone in the perfect supercell, with a search for lower electronic states, in our DFT code (576 atoms): 261 s on 8 vCPUs (AMD EPYC).", "r²SCAN relaxation of the defect in the perfect supercell, with a search for lower electronic states, in our DFT code, 3 runs (577 atoms): 14 to 24 s each on one H100.", "HSE06 single point of the defect in the perfect supercell, with a search for lower electronic states, in our DFT code, 3 runs (577 atoms): 23 to 26 s each on one H100.", "HSE06 single point of the host alone in the perfect supercell, with a search for lower electronic states, in our DFT code (576 atoms): 25 s on one H200.", "dielectric-dependent r²SCAN hybrid single point of the defect in the perfect supercell, with a search for lower electronic states, in our DFT code (577 atoms): 29 s on one H100.", "dielectric-dependent r²SCAN hybrid single point of the host alone in the perfect supercell, with a search for lower electronic states, in our DFT code (576 atoms): 42 s on one H200."]}